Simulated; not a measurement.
{"formula": "Tl2MoOF5", "space_group": "I4mm", "property": "magnetic ground state among collinear orders", "method": {"name": "r²SCAN+U+rVV10 (U = 2.7 eV on Mo)", "program": "dft", "known_error": "On oxides and halides with a U in our tests, it told rightly whether a magnet has a net moment or is an antiferromagnet in 158 of 184, missed measured ordered moments by 0.3 μB on average, and gave an order to 10 of 11 that really have none. Its competing phases and elements may have used any of our builds. Put on one zero, their energies agreed within 0.13 meV per atom in nine of ten, but about one magnetic run in fifty ended in another state."}, "notes": ["The moments are spins alone, and a site's is that within a sphere whose radius is about 0.4 of its atom's shortest bond. That holds only a third to three quarters of a 4d or 5d ion's spin.", "A label such as F2 counts that element's sites, in the structure's order.", "The values with spin–orbit coupling rest on a further run, with no atom moved and the spins started along c. All the others leave it out.", "A U can give moments to a compound with one d electron that really has none, as it does the metal SrVO₃, and VO₂, whose ions really pair."], "caution": "Some of these results are doubtful; see the notes after them.", "values": {"magnetic_order": "ferromagnetic", "kind_of_order_is_decided_in_this_method": false, "net_moment_μB_per_formula_unit": 1.0, "magnetisation_T": 0.075, "site_moments_μB": {"Mo": 0.46, "O": -0.09, "F2": 0.03}, "with_spin_orbit": {"sizes_of_spin_moments_μB": {"Mo": 0.46}, "net_spin_moment_μB_per_formula_unit": 1.0}, "without_it_on_the_same_k_points": {"sizes_of_spin_moments_μB": {"Mo": 0.46}, "net_spin_moment_μB_per_formula_unit": 1.0}, "list_of_orders": [{"order": "spins opposed in all of the Mo–Mo pairs at 6.02 Å and half at 6.05 Å", "energy_meV_per_magnetic_atom": -0.1}, {"order": "parallel spins", "energy_meV_per_magnetic_atom": 0}, {"order": "spins opposed in half of the Mo–Mo pairs at 6.02 Å and half at 6.05 Å", "energy_meV_per_magnetic_atom": 0.0}, {"order": "spins opposed in none of the Mo–Mo pairs at 6.02 Å and all at 6.05 Å", "energy_meV_per_magnetic_atom": 0.1}]}, "structure": {"cell": {"a": 6.021, "c": 8.596}, "sites": [["Tl", "4b", 0, 0.5, 0], ["Mo", "2a", 0, 0, 0.2529], ["O", "2a", 0, 0, 0.4514], ["F", "2a", 0, 0, 0.0179], ["F", "8c", 0.2289, 0.2289, 0.2249]], "relaxed_in": "r²SCAN+U+rVV10 (U = 2.7 eV on Mo)", "starting_structure": "a calculated one from the Alexandria database"}, "ground_state": {"method": "r²SCAN+U+rVV10", "program": "dft", "energy_above_hull_meV_per_atom": 18}, "notes_on_the_results": {"notes": ["By their coarse meshes of k-points, the list's energies can be several meV off.", "The lowest orders that were compared lie within 1 meV per magnetic atom of each other, so in this method the crystal would order only below about 10 K, if at all, unless other pairs of spins couple more strongly.", "The crystal's strongest bonds, judged by their lengths, formed layers before its relaxation, and now form a three-dimensional network.", "The magnetic order is undecided, since the lowest states are too close to rank with confidence. One of them has opposed spins and no net moment, and the values are for another.", "No state is clearly lower than this one, of those found from five collinear starts. The list's distances and energies, per Mo, are from rougher runs with fewer k-points, on the structure relaxed from parallel spins. With the full k-points, and relaxed only where that promised a gain, the best other state lies 0.1 meV per Mo lower. That is so slight that parallel spins are shown by convention. The gap depends on the order: in r²SCAN+U+rVV10 and on the same k-points, another state, with opposed spins and no net moment, has a gap that is 0.13 eV wider. The list leaves out the state without moments, which lies at +924.", "The electrons with a U may settle in several states, and this is the lowest that a search found in this cell.", "The gap in r²SCAN+U+rVV10 may be too narrow, but a U on Mo or W can also open a gap in a crystal that is really a metal."]}}